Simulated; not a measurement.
{"formula": "SmTe3", "space_group": "Cmcm", "property": "one free layer's structure and bands, and the energy to peel it off the crystal", "method": {"name": "r²SCAN+rVV10", "program": "our DFT code", "known_error": "In our tests its exfoliation energies lay within the wide scatter of measurements for three crystals and 35% under the one measurement for a fourth, and of gapless layers only graphene has been compared, whose work function it put 0.3 eV too low."}, "notes": ["The layer's values leave out spin–orbit coupling.", "The shortest contact between the crystal's layers is Te–Te.", "The layer was relaxed with about 14 Å of vacuum between its images, keeping its symmetry, and wasn't tested for distortions or unstable vibrations. Its cell is converged to about 0.3% by its stress, with any steps made between relaxations in fixed cells.", "The space group and the ground state are the bulk crystal's, as are the sizes of the errors in the later notes, though their warnings about the method hold for the layer too.", "The remaining notes are on the crystal's structure and ground state.", "Sm is calculated as trivalent, with its 4f electrons held in the core, so their moment and levels are left out. Its PAW file is pslibrary's, regenerated with an added f projector that was set by agreement with VASP.", "The ground state's values with spin–orbit coupling are our DFT code's without it, plus the changes that VASP finds in r²SCAN, since our DFT code can't add it with our PAW files that hold 4f electrons in the core."], "structure": {"free_layer": {"layer_group_in_its_standard_setting": "pmmn", "cell": {"a": 4.303, "b": 4.388, "gamma": 90.0}, "columns": ["element", "x", "y", "height_Å"], "atoms": [["Sm", 0.75, 0.75, -2.096], ["Sm", 0.25, 0.25, 2.096], ["Te", 0.25, 0.75, -4.632], ["Te", 0.75, 0.25, -4.626], ["Te", 0.25, 0.25, -1.157], ["Te", 0.75, 0.75, 1.157], ["Te", 0.25, 0.75, 4.626], ["Te", 0.75, 0.25, 4.632]], "relaxed_in": "r²SCAN+rVV10"}, "bulk_crystal": {"cell": {"a": 4.308, "b": 26.011, "c": 4.38}, "sites": [["Sm", "4c", 0, 0.1694, 0.25], ["Te", "4c", 0, 0.2945, 0.25], ["Te", "4c", 0, 0.5719, 0.25], ["Te", "4c", 0, 0.9278, 0.25]], "relaxed_in": "r²SCAN+rVV10", "starting_structure": "a measured one from the Crystallography Open Database"}}, "values": {"exfoliation_energy_meV_per_Å2": 23.1, "exfoliation_energy_meV_per_atom": 55, "layer_band_gap_eV": 0.0, "layer_states_at_fermi_level_per_eV_per_atom": 0.2, "layer_work_function_eV": 5.02, "layer_magnetic_order_without_4f_moments": "none", "layer_thickness_between_outermost_nuclei_Å": 9.26, "layer_strain_when_freed_percent": {"least": -0.1, "greatest": 0.2}, "layer_spacing_in_the_crystal_Å": 13.01, "shortest_contact_between_layers_Å": 4.32}, "ground_state": {"method": "r²SCAN+rVV10", "program": "our DFT code", "energy_above_hull_meV_per_atom": 0, "magnetic_order_without_4f_moments": "none"}, "run_times": {"this_property": ["Our DFT code, r²SCAN+rVV10 single point, 7 runs (8 atoms): from 16 s to 36 s (both of those: 845 k-points) on 16 vCPUs (AMD EPYC), summing to 2.7 min.", "Our DFT code, r²SCAN+rVV10 single point, 2 runs (8 atoms, 169 k-points, cell with vacuum): 22 to 27 s each on 4 vCPUs (AMD EPYC).", "Our DFT code, r²SCAN+rVV10 relaxation in a fixed cell, 4 runs (8 atoms, 169 k-points, cell with vacuum): from 13 s (2 steps) to 17 s (4 steps) on 16 vCPUs (AMD EPYC), summing to 59 s.", "Our DFT code, r²SCAN+rVV10 single point with band energies (8 atoms, 169 k-points, bands at 116 k-points, cell with vacuum): 18 s on 16 vCPUs (AMD EPYC).", "Together these used 67 vCPU-minutes."]}}